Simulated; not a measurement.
{"formula": "InGaHfF6", "space_group": "C2", "property": "electronic permittivity and Born charges", "method": {"name": "HSE06 perturbation theory, with the ions held, on the structure from r²SCAN", "program": "dft", "known_error": "In our tests of HSE06 on 19 crystals without moments, the electronic permittivity was typically 2% from the measured one, and at worst 35% too low."}, "notes": ["The indices and the reflectance, at normal incidence, hold well below the gap and above the vibrations, and the polarisability is by Clausius and Mossotti's relation. A single permittivity is a mean over directions, and the single index and the reflectance follow from the mean electronic permittivity. The principal indices are listed lowest first, and the birefringence is their spread.", "Tensors have x along a and y in the plane of a and b, and a Born tensor is that of the atom at its site's listed position, with a row for each direction of the field. An element's sites are numbered in the structure's order.", "The values leave out spin–orbit coupling.", "The remaining notes are on the crystal's structure and ground state.", "The gap of a halide in r²SCAN is typically 25 to 35% too narrow, by our tests."], "caution": "Some of these results are doubtful; see the notes after them.", "values": {"electronic_permittivity": 2.63, "refractive_index": 1.62, "principal_refractive_indices": [1.587, 1.625, 1.655], "birefringence": 0.068, "reflectance_below_the_gap": 0.056, "electronic_polarisability_Å3_per_formula_unit": 15.0, "electronic_permittivity_tensor": [[2.71, 0, -0.07], [0, 2.64, 0], [-0.07, 0, 2.54]], "born_charges_e": [{"site": "In", "mean": 1.71, "tensor": [[1.69, 0, -0.22], [0, 2.0, 0], [-0.24, 0, 1.44]]}, {"site": "Ga", "mean": 1.66, "tensor": [[2.04, 0, -0.06], [0, 2.02, 0], [0.02, 0, 0.91]]}, {"site": "Hf", "mean": 4.79, "tensor": [[5.09, 0, -0.25], [0, 5.1, 0], [-0.37, 0, 4.19]]}, {"site": "F1", "mean": -1.35, "tensor": [[-1.25, 0.46, 0.59], [0.52, -1.57, -0.62], [0.6, -0.54, -1.22]]}, {"site": "F2", "mean": -1.38, "tensor": [[-1.28, -0.24, -0.1], [-0.17, -1.66, 0.74], [-0.15, 0.77, -1.21]]}, {"site": "F3", "mean": -1.35, "tensor": [[-1.88, 0.51, -0.23], [0.43, -1.33, -0.33], [-0.15, -0.4, -0.84]]}]}, "structure": {"cell": {"a": 6.009, "b": 11.808, "c": 5.027, "beta": 87.19}, "sites": [["In", "2a", 0, 0, 0], ["Ga", "2b", 0, 0.348, 0.5], ["Hf", "2b", 0, 0.6941, 0.5], ["F", "4c", 0.1229, 0.5785, 0.2514], ["F", "4c", 0.1261, 0.8201, 0.2625], ["F", "4c", 0.2034, 0.2063, 0.3262]], "relaxed_in": "r²SCAN", "starting_structure": "a calculated one from the Alexandria database"}, "ground_state": {"method": "r²SCAN", "program": "dft", "energy_above_hull_meV_per_atom": 167, "magnetic_order": "none"}, "notes_on_the_results": {"notes": ["The structure's stability wasn't tested in HSE06. In r²SCAN a vibration at Γ is imaginary, at 57i cm⁻¹.", "The remaining notes are on the crystal's structure and ground state.", "The crystal's relaxation moved far from the starting structure."]}, "run_times": {"this_property": ["HSE06 single point (9 atoms, 16 k-points): 7 s on 16 vCPUs (AMD EPYC).", "HSE06 DFPT permittivity and Born charges with their ground state (9 atoms, 16 k-points, further k-points of its own for the field's response): 30 s on 16 vCPUs (Intel Xeon).", "Together these used 9.9 vCPU-minutes."]}}